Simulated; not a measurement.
{"formula": "ZrH2Po", "space_group": "R3m", "property": "effective masses", "method": {"name": "r²SCAN without spin–orbit coupling or phonons, as the bare bands' conductivity masses, averaged over each edge's carriers at 300 K", "program": "The DFT code and BoltzTraP2 26.3.1"}, "notes": ["A carrier's mass is the harmonic mean over directions.", "The distance to the next band is the least at one k-point, among the states within 0.1 eV of the edge.", "Spin–orbit coupling on its heavy atoms can change the masses markedly.", "Coordinates of k are in the reciprocal axes of the conventional cell.", "The remaining notes are on the crystal's structure and ground state.", "Nearly all the compounds of Po from which the hull is built are copies of like elements' compounds, so a missing competing phase is likelier than usual.", "The ground state's two gaps alone don't show whether spin–orbit coupling has inverted the bands.", "Without spin–orbit coupling, the gap in r²SCAN of a compound of Pb, Bi or Po can be far wider than the real one, as it is in PbTe and Bi₂Te₃.", "With spin–orbit coupling a gap in r²SCAN is usually too narrow, unless the bands are inverted, so it needn't be nearer the real one than the gap without."], "caution": "Some of these results are doubtful; see the notes after them.", "structure": {"cell": {"a": 3.648, "c": 15.74}, "sites": [["Zr", "3a", 0, 0, 0], ["H", "3a", 0, 0, 0.3201], ["H", "3a", 0, 0, 0.6234], ["Po", "3a", 0, 0, 0.8006]], "relaxed_in": "r²SCAN", "starting_structure": "a guess, made by putting other elements into another crystal's structure, with its cell estimated from like compounds, by learned potentials and a fit to DFT's volumes"}, "values": {"electron_mass_mₑ": 0.34, "electron_masses_by_direction_mₑ": {"in the ab plane": 0.33, "along c": 0.36}, "electron_density_of_states_mass_mₑ": 1.3, "effective_density_of_conduction_states_at_300_K_per_cm3": 3.5e+19, "conduction_bottom_at": "near k = (0.13, 0.12, 1.5)", "distance_to_the_next_conduction_band_eV": 0.83, "hole_mass_mₑ": 0.27, "hole_masses_by_direction_mₑ": {"in the ab plane": 0.2, "along c": 0.82}, "hole_density_of_states_mass_mₑ": 1.4, "effective_density_of_valence_states_at_300_K_per_cm3": 4.2e+19, "valence_top_at": "near k = (0.07, 0, 1.38)", "distance_to_the_next_valence_band_eV": 0.59}, "ground_state": {"method": "r²SCAN", "program": "dft", "energy_above_hull_meV_per_atom": 6, "magnetic_order": "none"}, "notes_on_the_results": {"notes": ["Spin–orbit coupling may invert these bands, which would make these masses false."], "on_the_method": {"known_error": "Spin–orbit coupling takes much of this crystal's gap, so these masses can be far off, which our tests don't cover."}}, "run_times": {"this_property": ["r²SCAN single point with band energies, 6 runs (4 atoms, 392 k-points): from 6 s (bands at 98 k-points) to 22 s (bands at 320 k-points) on 4 vCPUs, summing to 72 s.", "BoltzTraP2, band interpolation and Boltzmann transport (4 atoms, 3 bands, 581 irreducible k-points): 7 s on 4 vCPUs (AMD EPYC).", "Together these used 5.3 vCPU-minutes."]}}